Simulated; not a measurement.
{"material": "P6₃/mmc C(0001) on Pnma TiSi(001)", "family": "joints between two conductors", "design": {"substrate": "TiSi", "film": "C P6_3/mmc", "fit": 1}, "method": "One abrupt interface between two stoichiometric slabs in vacuum, at 0 K, with the film strained to the substrate. Indices are on the axes of each space group's standard setting. Each crystal was relaxed beforehand in r²SCAN+rVV10 in VASP. The learned potential PET-MAD ranked its faces and endings, and with D3 chose the arrangement, and but for magnetic metals and some other magnets set the film's thinning and inner displacements and each slab's far face, which DFT holds as they are. r²SCAN+rVV10 in our DFT code (PAW, 480 eV, dipole correction) relaxed up to 6 Å on each side of the interface, and the same atoms of each slab alone, for up to three pairs of endings. The values are those of the pair with the highest work of separation less the cost of its two cuts, which is the potential's less what the bare slabs gain in DFT.", "check_against_measurements": {"summary": "The works were compared with published values for 30 pairs. The 6 pairs of solid elements, whose values rest on estimated surface energies, were 0.27 J/m² off (root mean square), but the 24 of a metal on a carbide, nitride or boride, mostly measured as liquid drops and then raised by 28% (the median by which the solid metals' calculated surface energies exceed their liquids' measured surface tensions), were 1.3 J/m² too high on average, and their differences hardly beat predicting none (1.15 against 1.26 J/m²). The work functions of 41 faces, nearly all of elements, were 0.31 eV off, and 0.11 eV too low on average. Works between other compounds, and the distance, are unchecked. About a fifth of the library was added after this comparison: most of its magnets, ordered alloys and semimetals, every crystal of over 24 atoms, and those with Pr, Nd or a noble gas.", "properties": {"work of separation": {"bar": "missed, with an error in a change of 1.18 J/m², against a bar of 0.45 and 1.44 for predicting no change", "least_change_taken_as_resolved": "1.45 J/m²"}, "contact potential": {"bar": "missed, with an error in a change of 0.41 eV, against a bar of 0.30 and 0.82 for predicting no change", "least_change_taken_as_resolved": "0.45 eV"}}}, "warnings": ["Nothing tests how far the two crystals would react in time, or whether this interface could be grown. Other faces, endings or oxygen contents can give very different values."], "caution": "Some of these results are doubtful; see the notes after them.", "substrate": {"formula": "TiSi", "space_group": "Pnma", "lattice_lengths_A": [6.5, 3.627, 4.988], "face": "(001)", "cells_in_the_ending": 1, "outer_planes_before_relaxing": "TiSi, TiSi at 1.2 Å, TiSi at 2.5 Å", "on_the_relaxed_bare_face": "each element's outermost atom lies at a depth of 0.0 Å for Si and 0.1 Å for Ti", "bare_work_function_eV": 3.98}, "film": {"formula": "C", "space_group": "P6_3/mmc", "lattice_lengths_A": [2.456, 2.456, 6.64], "face": "(0001)", "cells_in_the_ending": 1, "outer_planes_before_relaxing": "C₂, C₂ at 3.3 Å", "note": "The lattice lengths are the unstrained crystal's, and the bare levels the strained film's.", "bare_work_function_eV": 4.31}, "fit": "9 cells of C(0001) on 2 of TiSi(001), with [2-1-10] along [010], in 47.1 Å² and 112 atoms; the film is strained by +1.9% and −1.6% in the plane and +0.2% along its normal", "values": {"work_of_separation_J_per_m2": 0.38, "shortest_distance_across_A": 2.98, "contact_potential_eV": 0.33}, "standard_errors": {"contact_potential_eV": 0.06}, "definitions": {"work_of_separation_J_per_m2": "The energy to part the interface into two relaxed slabs, with the film still strained.", "shortest_distance_across_A": "The shortest distance between an atom of the substrate and one of the film.", "contact_potential_eV": "The film's work function less the substrate's, on the bare faces that join.", "standard_errors": "Rough allowances for tied endings, a field in a slab, charge in r²SCAN's bands or a semimetal's gap on the k-mesh. They aren't statistical, and leave out the method's own error."}, "search": ["the learned potential PET-MAD, with D3's dispersion, relaxed 32 placings, and has a work of separation of 0.41 J/m² for this one", "TiSi ends, before relaxing and in one cell of its face, in TiSi, TiSi at 1.2 Å, TiSi at 2.5 Å", "C ends, before relaxing and in one cell of its face, in C₂, C₂ at 3.3 Å"], "other_endings": [], "bonding": "shortest distance across 2.98 Å (C–Ti, the film's atom first); contacts within 1.17 times their covalent radii and 0.7 Å of both atoms' shortest: none", "structure": {"cell_A": [[-7.254, 0.0, 0.0], [-3.627, -6.5, 0.0], [0.0, 0.0, 38.4]], "symbols": "Ti Si Si Ti Ti Si Si Ti Ti Si Si Ti Ti Si Si Ti Ti Si Si Ti Ti Si Si Ti Ti Si Si Ti Ti Si Si Ti Ti Si Si Ti Ti Si Si Ti C C C C C C C C C C C C C C C C C C C C C C C C C C C C C C C C C C C C C C C C C C C C C C C C C C C C C C C C C C C C C C C C C C C C C C C C", "substrate_atoms": 40, "positions_from_the_learned_potential_A": [[-6.35, -4.59, 7.23], [-4.53, -6.28, 7.13], [-4.54, -2.95, 8.06], [-6.35, -1.12, 8.29], [-4.54, -5.34, 9.58], [-6.35, -3.52, 9.61], [-6.35, -0.29, 10.69], [-4.53, -2.1, 10.74], [-6.35, -4.39, 12.03], [-4.53, -6.21, 12.11], [-4.53, -2.96, 13.16], [-6.35, -1.14, 13.26], [-4.53, -5.37, 14.55], [-6.35, -3.54, 14.56], [-6.34, -0.28, 15.71], [-4.53, -2.08, 15.66], [-6.34, -4.37, 16.93], [-4.53, -6.22, 17.21], [-4.53, -3.02, 18.01], [-6.39, -1.32, 18.24], [-2.72, -4.59, 7.23], [-8.16, -6.28, 7.13], [-8.16, -2.95, 8.06], [-2.72, -1.12, 8.29], [-8.16, -5.34, 9.58], [-2.72, -3.52, 9.61], [-2.72, -0.29, 10.69], [-8.16, -2.1, 10.74], [-2.72, -4.39, 12.03], [-8.16, -6.21, 12.11], [-8.16, -2.96, 13.16], [-2.72, -1.14, 13.26], [-8.16, -5.36, 14.55], [-2.72, -3.54, 14.56], [-2.72, -0.28, 15.71], [-8.16, -2.08, 15.67], [-2.73, -4.36, 16.93], [-8.16, -6.23, 17.24], [-8.16, -3.07, 18.01], [-2.68, -1.33, 18.23], [-3.27, -5.18, 31.27], [-4.48, -4.45, 31.27], [-3.24, -5.2, 27.75], [-3.24, -3.76, 27.75], [-3.29, -5.17, 24.27], [-4.5, -4.44, 24.28], [-3.32, -5.21, 20.9], [-3.32, -3.77, 20.95], [-5.68, -5.18, 31.27], [-6.89, -4.45, 31.27], [-5.66, -5.2, 27.75], [-5.66, -3.76, 27.75], [-5.71, -5.17, 24.27], [-6.92, -4.44, 24.27], [-5.74, -5.21, 20.9], [-5.74, -3.77, 20.95], [-8.1, -5.18, 31.27], [-9.31, -4.45, 31.27], [-8.08, -5.2, 27.75], [-8.08, -3.76, 27.75], [-8.13, -5.17, 24.27], [-9.34, -4.44, 24.27], [-8.16, -5.21, 20.89], [-8.16, -3.77, 20.93], [-2.06, -3.01, 31.27], [-3.27, -2.28, 31.27], [-2.03, -3.04, 27.75], [-2.03, -1.6, 27.75], [-2.08, -3.0, 24.27], [-3.29, -2.27, 24.27], [-2.12, -3.04, 20.9], [-2.12, -1.6, 20.79], [-4.48, -3.01, 31.27], [-5.68, -2.28, 31.27], [-4.45, -3.04, 27.75], [-4.45, -1.6, 27.75], [-4.5, -3.0, 24.28], [-5.71, -2.27, 24.27], [-4.53, -3.04, 20.95], [-4.53, -1.6, 20.84], [-6.89, -3.01, 31.27], [-8.1, -2.28, 31.27], [-6.87, -3.04, 27.75], [-6.87, -1.6, 27.75], [-6.92, -3.0, 24.27], [-8.13, -2.27, 24.27], [-6.95, -3.04, 20.9], [-6.95, -1.6, 20.79], [-0.85, -0.84, 31.27], [-2.06, -0.12, 31.27], [-0.82, -0.87, 27.75], [-4.45, -5.93, 27.75], [-0.87, -0.84, 24.27], [-2.08, -0.11, 24.27], [-0.91, -0.87, 20.79], [-4.53, -5.93, 20.87], [-3.27, -0.84, 31.27], [-4.48, -0.12, 31.27], [-3.24, -0.87, 27.75], [-6.87, -5.93, 27.75], [-3.29, -0.84, 24.27], [-4.5, -0.11, 24.27], [-3.33, -0.87, 20.77], [-6.95, -5.93, 20.83], [-5.68, -0.84, 31.27], [-6.89, -0.12, 31.27], [-5.66, -0.87, 27.75], [-9.28, -5.93, 27.75], [-5.71, -0.84, 24.27], [-6.92, -0.11, 24.27], [-5.74, -0.87, 20.77], [-9.37, -5.93, 20.83]], "relaxed_positions_A": [[-6.35, -4.59, 7.23], [-4.53, -6.28, 7.13], [-4.54, -2.95, 8.06], [-6.35, -1.12, 8.29], [-4.54, -5.34, 9.58], [-6.35, -3.52, 9.61], [-6.35, -0.29, 10.69], [-4.53, -2.1, 10.74], [-6.35, -4.39, 12.03], [-4.53, -6.21, 12.11], [-4.53, -2.96, 13.16], [-6.35, -1.14, 13.25], [-4.54, -5.35, 14.56], [-6.35, -3.53, 14.58], [-6.35, -0.27, 15.69], [-4.54, -2.07, 15.66], [-6.34, -4.36, 16.96], [-4.53, -6.24, 17.24], [-4.53, -3.01, 18.05], [-6.35, -1.33, 18.14], [-2.72, -4.59, 7.23], [-8.16, -6.28, 7.13], [-8.16, -2.95, 8.06], [-2.72, -1.12, 8.29], [-8.16, -5.34, 9.58], [-2.72, -3.52, 9.61], [-2.72, -0.29, 10.69], [-8.16, -2.1, 10.74], [-2.72, -4.39, 12.03], [-8.16, -6.21, 12.11], [-8.16, -2.96, 13.16], [-2.72, -1.14, 13.25], [-8.16, -5.35, 14.56], [-2.72, -3.53, 14.58], [-2.72, -0.27, 15.69], [-8.16, -2.07, 15.66], [-2.72, -4.36, 16.96], [-8.16, -6.24, 17.24], [-8.16, -3.02, 18.05], [-2.71, -1.33, 18.14], [-3.36, -5.19, 31.23], [-4.57, -4.46, 31.22], [-3.33, -5.21, 27.71], [-3.33, -3.77, 27.71], [-3.3, -5.18, 24.37], [-4.51, -4.45, 24.37], [-3.32, -5.18, 21.1], [-3.32, -3.75, 21.14], [-5.78, -5.19, 31.23], [-6.99, -4.46, 31.22], [-5.75, -5.21, 27.71], [-5.75, -3.77, 27.71], [-5.72, -5.18, 24.37], [-6.93, -4.45, 24.37], [-5.73, -5.18, 21.09], [-5.73, -3.75, 21.14], [-8.19, -5.19, 31.23], [-9.4, -4.46, 31.22], [-8.17, -5.21, 27.71], [-8.17, -3.77, 27.71], [-8.14, -5.18, 24.37], [-9.35, -4.45, 24.37], [-8.15, -5.18, 21.07], [-8.15, -3.75, 21.1], [-2.15, -3.02, 31.23], [-3.36, -2.29, 31.22], [-2.12, -3.05, 27.71], [-2.12, -1.61, 27.71], [-2.09, -3.01, 24.37], [-3.3, -2.28, 24.37], [-2.11, -3.02, 21.1], [-2.1, -1.58, 21.05], [-4.57, -3.02, 31.23], [-5.78, -2.29, 31.22], [-4.54, -3.05, 27.71], [-4.54, -1.61, 27.71], [-4.51, -3.01, 24.37], [-5.72, -2.28, 24.37], [-4.52, -3.02, 21.16], [-4.52, -1.58, 21.11], [-6.99, -3.02, 31.23], [-8.19, -2.29, 31.22], [-6.96, -3.05, 27.71], [-6.96, -1.61, 27.71], [-6.93, -3.01, 24.37], [-8.14, -2.28, 24.37], [-6.94, -3.02, 21.1], [-6.94, -1.58, 21.05], [-0.94, -0.85, 31.23], [-2.15, -0.13, 31.22], [-0.91, -0.88, 27.71], [-4.54, -5.94, 27.71], [-0.89, -0.85, 24.37], [-2.09, -0.12, 24.37], [-0.89, -0.85, 21.05], [-4.52, -5.91, 21.09], [-3.36, -0.85, 31.23], [-4.57, -0.13, 31.22], [-3.33, -0.88, 27.71], [-6.96, -5.94, 27.71], [-3.3, -0.85, 24.37], [-4.51, -0.12, 24.36], [-3.32, -0.85, 21.05], [-6.94, -5.91, 21.05], [-5.78, -0.85, 31.23], [-6.99, -0.13, 31.22], [-5.75, -0.88, 27.71], [-9.38, -5.94, 27.71], [-5.72, -0.85, 24.37], [-6.93, -0.12, 24.37], [-5.73, -0.85, 21.05], [-9.36, -5.91, 21.05]], "largest_force_eV_per_A": 0.072}, "notes_on_the_results": {"warnings": ["C has few states at its Fermi level, which its faces, strain or doping can therefore move, and it's calculated without spin–orbit coupling. On this k-mesh its slab shows a gap of 0.12 eV, within which that level is unsure, and the standard errors allow half of it."]}, "run_times": ["structure search with the learned potential PET-MAD and D3 (112 atoms): 622 s on 16 vCPUs (AMD EPYC).", "r²SCAN+rVV10 relaxation of a slab in our DFT code, 3 runs (40 to 112 atoms): 77 to 343 s each on 16 vCPUs (AMD EPYC, Intel Xeon).", "r²SCAN+rVV10 single point of a slab in our DFT code (112 atoms): 204 s on 60 vCPUs (Intel Xeon).", "r²SCAN+rVV10 single point of a slab in our DFT code, 2 runs (40 to 72 atoms): 74 to 127 s each on 16 vCPUs (AMD EPYC)."]}